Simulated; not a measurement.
{"formula": "MgZrIr4Zn2", "space_group": "P4/mmm", "property": "optical response and colour of a metal", "method": {"name": "r²SCAN", "program": "dft", "known_error": "In our tests on 21 metals, its reflectance near 633 nm missed the measured one by 4 percentage points in the median, but by 19 to 28 in copper, TiN and AuAl₂, and in an earlier test by 38 in VN."}, "notes": ["The spectrum is that of independent particles, without local fields or spin–orbit coupling. The free electrons' damping isn't calculated, but taken as 0.1 eV. The transitions between bands are smeared by 0.1 eV, and their lifetimes, which would smooth peaks and dips, are left out.", "A reflectance is a flat surface's at normal incidence, and the colour is that of its mirror reflection in daylight. They and ε are means over polarisations. The film is free-standing and has that mean ε, and the sunlight is AM1.5G. The sphere is far smaller than the wavelength, and a value for a range is a mean over photon energy. The dip is the lowest clear local minimum from 390 to 750 nm, and its place is only rough.", "The lowest plasmon is taken as the first energy at which ε₁ rises through zero with an ε₂ under 2, or under 5 if that zero is sharp. The strongest peak of energy loss can lie far higher. Over 8 eV ε₁ often grazes zero, so the plasmon can be many eV wide, and another zero could have counted. Its energy hasn't been tested against measurement."], "values": {"unscreened_plasma_energy_of_free_electrons_eV": 5.72, "polarisation_of_plasmon_and_onset": "none, as they are those of the mean ε", "lowest_plasmon_eV": 15.49, "interband_onset_eV": null, "reflectance_percent": {"450 nm": 48, "550 nm": 57, "633 nm": 48, "650 nm": 47}, "permittivity_at_633_nm": {"ε1": 7.4, "ε2": 18}, "dip_in_reflectance": {"wavelength_nm": 650, "reflectance_percent": 47}, "interband_ε2": {"0.5 eV": 31, "0.75 eV": 26, "1 eV": 18, "1.25 eV": 16, "1.5 eV": 16, "2 eV": 19, "3 eV": 15, "5 eV": 9.6}, "colour_CIELAB": {"L*": 79, "a*": -9, "b*": 5, "C*": 10}, "sunlight_absorbed_by_an_opaque_piece_percent": 43, "daylight_through_a_10_nm_film_percent": 19, "width_of_hyperbolic_range_eV": 0.0, "absorption_of_a_small_sphere_in_water_um2_per_um3": {"400 to 700 nm": 13, "700 to 1350 nm": 7.1}, "mean_interband_ε2_from_800_to_2500_nm": 21}, "structure": {"cell": {"a": 4.377, "c": 6.197}, "sites": [["Mg", "1a", 0, 0, 0], ["Zr", "1d", 0.5, 0.5, 0.5], ["Ir", "4i", 0, 0.5, 0.2411], ["Zn", "1b", 0, 0, 0.5], ["Zn", "1c", 0.5, 0.5, 0]], "relaxed_in": "r²SCAN", "starting_structure": "a calculated one from the Open Quantum Materials Database"}, "ground_state": {"method": "r²SCAN", "program": "dft", "energy_above_hull_meV_per_atom": 65, "magnetic_order": "none"}, "notes_on_the_results": {"notes": ["The free electrons' plasma energy is 5.72 eV (5.7 across c and 5.8 along c). The mean ε₁ first rises through zero at 1.43 eV, but with an ε₂ of 17 that is too damped to count as a plasmon. The lowest zero that is sharp, or has little loss, is the plasmon at 15.49 eV.", "Up to 8 eV, the mean ε₂ of the transitions between bands has a local peak of 25 at 2.3 eV. It is already over 1 at 0.3 eV, the lowest energy that is looked at, so no onset is given. A clear window, in which it stays under 1 just above the plasmon, is looked for only where the plasmon lies under 5 eV.", "At 633 nm, depending on the polarisation, it reflects 50% across c and 43% along c, a contrast of 6 points by the unrounded values.", "Between 0.5 and 5 eV, a small sphere of it in water absorbs with its most prominent peak at 1.65 eV, where its cross-section for each volume is 8.7 μm² per μm³ and ε is 1.5 + 14i for the polarisation that absorbs most. By 5 eV that cross-section has risen further, to 54. The sphere's plasmon needs ε₁ near −3.5 and a small ε₂.", "From 2.63 eV to 2.98 eV, ε₁ is negative for one polarisation and positive for another, and that is the widest of several such stretches. But to count as hyperbolic it has to be larger in size than ε₂ in both, and no such range is 0.05 eV wide. Within that stretch it comes nearest at 2.77 eV, where ε is 3.1 + 14i across c and −3.6 + 16i along c."]}, "run_times": {"this_property": ["r²SCAN single point with independent-particle optics (8 atoms, 490 k-points, 245-point k-mesh for the optics, 120 bands, k·p interpolation between the k-points): 98 s on 4 vCPUs (Intel Xeon)."]}}